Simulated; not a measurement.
{"formula": "TaMoS4", "space_group": "Cm", "property": "orbital make-up of the electronic states", "method": {"name": "r²SCAN+rVV10, with Löwdin's projections of the states", "program": "our DFT code", "known_error": "In our tests on 61 crystals, our DFT code and VASP agreed within 0.05 eV on a centre and 1 point on a share nine times in ten, but another choice of orbitals often changes a share by 10 to 60% of itself, and typically moves a centre by 0.1 eV, or by 0.3 for an early metal's d and 0.7 for a metal's p."}, "notes": ["Our DFT code projects the states on free atoms' orbitals, made orthogonal by Löwdin's method, and our own script averages over energy, so counts and shares are approximate.", "A shell's centre is the mean energy of the middle 80% of its filled states, over all its element's atoms, and its marks are the means around their 10% and 90% points. Its count includes its share of the bonds, so a formally empty shell has one too.", "Energies are from the valence-band top, and states are counted down to −17 eV. A shell may have gaps between its marks, so its centre is a mean and needn't be a level. Weight in a distant band can pull a mark far out, and the centre too.", "The shares of the highest filled and the lowest empty state are means over any states that are degenerate with them. Those within 0.3 eV can differ, since a flatter band nearby can outweigh that state.", "The rest of the states lies in shells that aren't named, such as most elements' outer s, or in no orbital, as between the atoms. Most metals' empty p shells aren't projected on, so their neighbours' counts and shares take in part of that weight.", "These states are calculated without spin–orbit coupling, which would split Ta 5d, and could mix or swap the make-up of the band edges.", "The remaining notes are on the crystal's structure and ground state.", "With spin–orbit coupling a gap in r²SCAN+rVV10 is usually too narrow, so it needn't be nearer the real one than the gap without.", "r²SCAN+rVV10 can choose the wrong magnetic order, or give one to a crystal that really has none."], "caution": "The crystal's structure or ground state is in some doubt; see the notes after the results.", "values": {"filled_shells": {"Ta 5d": {"electrons_per_atom": 3.8, "centre_eV": null, "lower_mark_eV": null, "upper_mark_eV": -0.4}, "Mo 4d": {"electrons_per_atom": 5.1, "centre_eV": -2.89, "lower_mark_eV": null, "upper_mark_eV": -0.3}, "S 3p": {"electrons_per_atom": 4.3, "centre_eV": -3.15, "lower_mark_eV": -5.4, "upper_mark_eV": -1.1}}, "shares_within_0.3_eV_of_the_valence_band_top_percent": {"Mo 4d": 40, "Ta 5d": 28, "S 3p": 27, "the rest": 4}, "shares_within_0.3_eV_of_the_conduction_band_bottom_percent": {"Ta 5d": 38, "Mo 4d": 37, "S 3p": 21, "the rest": 4}, "shares_of_the_highest_filled_state_percent": {"Mo 4d": 46, "Ta 5d": 27, "S 3p": 24, "the rest": 4}, "shares_of_the_lowest_empty_state_percent": {"Ta 5d": 43, "Mo 4d": 34, "S 3p": 19, "the rest": 4}}, "structure": {"cell": {"a": 12.321, "b": 3.263, "c": 5.657, "beta": 98.88}, "sites": [["Ta", "2a", 0, 0, 0], ["Mo", "2a", 0.5001, 0, 0.4912], ["S", "2a", 0.1255, 0, 0.7007], ["S", "2a", 0.372, 0, 0.121], ["S", "2a", 0.6284, 0, 0.2073], ["S", "2a", 0.875, 0, 0.6165]], "relaxed_in": "r²SCAN+rVV10", "starting_structure": "a calculated one from the Alexandria database"}, "ground_state": {"method": "r²SCAN+rVV10", "program": "our DFT code", "energy_above_hull_meV_per_atom": 9, "magnetic_order": "antiferromagnetic"}, "notes_on_the_results": {"notes": ["Part of Ta 5d lies far down, among the s bands, which pull its lower mark down to −9.9 eV, and can pull its centre too, which comes out at −3.33 eV, so neither is given as a value.", "Part of Mo 4d lies far down, among the s bands, which pull its lower mark down to −8.0 eV, so that isn't given as a value.", "The remaining notes are on the crystal's structure and ground state.", "In r²SCAN+rVV10, a gap as narrow as this crystal's is often half the real one, or less."]}, "run_times": {"this_property": ["Our DFT code, r²SCAN+rVV10 single point with density of states (12 atoms, 180 k-points, 900-point k-mesh for the density of states, spin-polarised): 2.1 min on 16 vCPUs (AMD EPYC)."]}}